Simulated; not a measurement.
{"material": "amorphous SiO₂/largely crystalline HfO₂ with an oxide layer of 75% Ce and 25% Lu", "family": "dipole layers between amorphous silica and largely crystalline hafnia", "design": {"dopant": "Lu", "codopant": "Ce", "share": 75}, "added_cations_1e14_per_cm2": {"Ce": 5.44, "Lu": 1.81}, "method": "Learned potentials made this structure. NEP89 quenched the two films, and PET-MAD relaxed them, and then, with every mass set to 25 u, melted the middle of the stack at 5000 K, held it at 3200 K for 4.5 ps, cooled it to 1400 K in 9 ps and then to 100 K, and relaxed it. r²SCAN at 500 eV (PAW, Γ point, dipole correction) then relaxed it for up to 12 steps, towards 0.12 eV/Å. Atoms tagged 0 stayed where the potentials put them, and those tagged 2 moved as one body. The undoped stacks' and crystalline oxides' values were calculated beforehand in the DFT code, with the same PAW files. A threshold shift is the vacuum step of a blank, which is the same stack with a layer of HfO₂, less this stack's.", "check_against_measurements": "This method missed its check: for six elements, differences between mean shifts were 0.32 V off, where 0.25 was allowed and predicting no change gives 0.44. That supports a large change's direction, and not its size. The other quantities are unchecked. No measured shift was compared for Ce. No measured shift was compared for Lu.", "limits": "There is no silicon channel, gate metal or fixed charge, and the layer was put at the interface by hand. The potentials have no explicit long-range electrostatics. PET-MAD's energies favour large dipoles more than r²SCAN's do, so it probably exaggerates differences between layers. The slab's free faces can set its gap. The melt's height is fixed by an assumed volume for each oxide, which the added thickness mostly repeats.", "note": "This is one small glass. Its step scatters from glass to glass by 0.6 to 1.2 V, depending on the layer, so only the mean of many is a prediction. A state's shares are as the DFT code divides it among the atoms, and another division would give other shares.", "zero_of_the_shifts": "The blank only adds HfO₂ to HfO₂, which should shift nothing, yet its vacuum step lies 0.26 ± 0.05 V from that of the stack with no layer, for an unknown cause. So the zero of these shifts is unsure by about that much, and those from the blank were mostly more negative than the measured ones.", "threshold_shift_of_all_cells_V": {"mean": -0.427, "standard_error": 0.062, "cells": 127, "mean_from_the_stack_with_no_layer": -0.159}, "r2SCAN": {"vacuum_step_hafnia_less_silica_eV": -1.796, "slab_gap_eV": 1.331, "highest_filled_state_shares": {"O": 0.83, "Si": 0.0, "Hf": 0.04, "Lu": 0.11, "Ce": 0.02}, "lowest_empty_state_shares": {"O": 0.03, "Si": 0.0, "Hf": 0.0, "Lu": 0.0, "Ce": 0.97}, "threshold_shift_V": -0.065, "largest_force_left_eV_per_angstrom": 0.481, "dopants": {"Ce": {"effective_coordination_number": 5.07, "oxygen_bond_angstrom": 2.238, "share_of_its_oxygens_on_Si": 0.31, "share_of_its_oxygens_on_Hf": 0.59}, "Lu": {"effective_coordination_number": 5.14, "oxygen_bond_angstrom": 2.18, "share_of_its_oxygens_on_Si": 0.3, "share_of_its_oxygens_on_Hf": 0.4}}, "Si_O_Si_bridges": 42, "oxygens_on_one_Si": 12, "O_O_bonds": 0}, "structure_from_the_learned_potentials": {"cell_angstrom": [10.5, 10.5, 29.0], "elements": "O O O O Si O Si O O O O O Si O O Si Si Si O Si Si O O O Si O Si O O Si O O O Si O O O O O Si Si O O Si O O O O O Si Si O O O O O O Si Si O Si O O O Si Si O O Si O O Si O Hf Hf O O O O O O O O O O O O Hf O O Hf Hf O O O Hf Hf O O Hf O Hf Hf O Hf Hf Hf Hf O O Hf O Hf O O O O O O O O O O Hf O O O O Hf Hf Hf Hf O O O O Hf O Hf O O Hf O O O Lu O O O O Lu O Ce O Ce O Ce Ce Ce O O O Ce O O O O", "tags": "01001111001000010100011011110001001000001110110010001011111100011010110121211222221112211222122211121112112111222212111121112122211212222221211111111111111111111111111", "positions_angstrom": [[7.958, 3.794, 7.412], [6.254, 8.528, 9.735], [5.118, 6.359, 5.112], [9.864, 5.05, 5.861], [2.848, 9.783, 9.285], [0.719, 2.901, 9.458], [3.708, 4.768, 10.614], [6.296, 10.217, 12.062], [9.252, 0.925, 7.563], [0.346, 1.408, 5.43], [4.387, 6.22, 10.309], [6.62, 9.999, 7.426], [1.799, 3.466, 8.374], [5.679, 4.941, 7.201], [5.818, 0.955, 5.253], [1.192, 8.453, 11.4], [1.825, 1.175, 6.108], [2.642, 6.178, 12.938], [1.164, 7.209, 6.319], [4.845, 2.131, 5.804], [5.746, 4.946, 5.568], [6.477, 3.572, 9.449], [6.882, 2.174, 11.635], [1.703, 10.051, 6.113], [0.887, 1.435, 10.108], [4.806, 9.157, 14.578], [8.097, 6.162, 11.751], [9.39, 5.987, 12.706], [5.318, 7.782, 7.441], [0.31, 5.913, 6.893], [3.46, 8.271, 5.767], [4.813, 3.809, 11.344], [8.858, 8.914, 8.592], [5.643, 9.071, 8.375], [2.681, 8.933, 10.712], [2.117, 8.838, 8.192], [7.311, 4.863, 5.103], [4.976, 3.59, 5.052], [1.847, 2.175, 7.396], [2.095, 8.552, 6.594], [9.48, 7.522, 9.235], [8.83, 0.561, 12.275], [7.749, 0.478, 9.825], [9.296, 1.217, 5.934], [8.262, 6.719, 15.053], [3.08, 3.988, 9.28], [4.357, 10.012, 8.693], [9.771, 6.56, 7.918], [8.487, 6.741, 10.257], [6.4, 3.652, 7.885], [5.002, 7.804, 5.841], [8.697, 2.614, 5.358], [0.282, 7.908, 10.169], [8.28, 0.032, 5.384], [3.62, 1.268, 15.233], [1.333, 0.515, 16.482], [2.591, 5.007, 11.797], [8.972, 0.012, 8.87], [7.445, 0.67, 11.414], [1.542, 7.304, 12.47], [6.719, 10.214, 5.788], [3.318, 1.574, 5.53], [5.481, 2.404, 7.314], [10.325, 0.288, 9.71], [10.419, 0.622, 12.658], [8.514, 4.124, 5.915], [2.304, 0.754, 9.644], [6.064, 8.851, 5.164], [6.386, 3.581, 11.053], [7.365, 4.725, 11.604], [1.253, 4.799, 7.625], [6.369, 4.198, 19.063], [6.303, 2.38, 22.125], [8.726, 9.389, 19.817], [7.768, 2.377, 23.517], [2.277, 0.66, 20.072], [1.873, 2.427, 18.216], [1.05, 5.88, 22.128], [1.051, 9.384, 22.124], [1.053, 2.383, 22.134], [9.026, 9.393, 21.927], [3.814, 7.634, 23.884], [10.121, 0.608, 20.289], [6.041, 2.448, 14.598], [4.27, 1.655, 18.084], [6.62, 4.125, 23.947], [3.778, 9.394, 21.928], [0.855, 0.664, 18.493], [4.875, 0.597, 20.304], [3.813, 4.132, 23.894], [5.19, 7.628, 22.418], [7.773, 5.877, 23.516], [7.303, 9.394, 18.316], [1.376, 7.632, 23.937], [9.029, 2.381, 21.935], [5.184, 0.63, 22.417], [0.721, 4.117, 18.387], [4.739, 9.325, 18.31], [10.456, 7.686, 16.046], [10.434, 0.633, 22.419], [2.772, 7.775, 16.34], [6.056, 7.592, 18.528], [3.43, 9.361, 19.877], [6.626, 7.628, 23.943], [3.422, 5.896, 19.738], [5.984, 0.542, 18.496], [7.773, 9.381, 23.514], [3.368, 2.315, 19.742], [2.398, 4.141, 19.926], [2.336, 7.578, 19.915], [2.523, 5.88, 23.514], [6.3, 9.379, 22.128], [2.521, 2.381, 23.522], [9.06, 4.132, 23.891], [10.164, 4.133, 20.239], [1.369, 0.63, 23.946], [9.9, 2.31, 18.222], [9.926, 9.539, 18.172], [10.075, 7.665, 20.21], [6.364, 3.072, 17.912], [9.06, 0.629, 23.892], [5.924, 0.588, 16.479], [5.017, 4.16, 20.031], [8.723, 5.921, 19.84], [6.617, 0.63, 23.943], [6.518, 7.783, 16.594], [3.811, 0.633, 23.89], [1.372, 4.134, 23.948], [10.438, 7.633, 22.415], [8.881, 2.33, 19.889], [5.057, 2.57, 16.208], [10.437, 4.129, 22.423], [7.599, 7.628, 19.972], [9.027, 5.883, 21.931], [9.065, 7.634, 23.884], [3.78, 5.878, 21.931], [2.522, 9.384, 23.512], [3.778, 2.385, 21.936], [5.185, 4.126, 22.422], [9.866, 5.806, 18.226], [6.302, 5.876, 22.132], [3.393, 5.775, 16.207], [4.859, 7.624, 20.301], [2.114, 9.5, 18.279], [3.369, 3.728, 16.223], [6.088, 0.384, 14.197], [4.098, 6.918, 13.012], [0.466, 4.056, 16.249], [7.629, 3.946, 20.087], [0.537, 9.637, 12.272], [6.094, 7.252, 14.561], [2.133, 5.675, 14.399], [10.103, 5.975, 14.751], [6.932, 5.666, 18.614], [3.517, 9.759, 16.202], [4.478, 6.234, 18.064], [0.903, 7.64, 18.09], [1.596, 2.323, 15.494], [5.127, 7.982, 11.4], [7.58, 0.837, 19.778], [7.699, 9.562, 14.635], [0.229, 1.179, 14.12], [8.456, 8.803, 16.249], [5.079, 5.68, 15.355], [2.019, 5.695, 17.995], [0.743, 1.653, 11.686], [6.93, 7.131, 12.415]]}, "structure_after_r2SCAN": {"cell_angstrom": [10.5, 10.5, 29.0], "elements": "O O O O Si O Si O O O O O Si O O Si Si Si O Si Si O O O Si O Si O O Si O O O Si O O O O O Si Si O O Si O O O O O Si Si O O O O O O Si Si O Si O O O Si Si O O Si O O Si O Hf Hf O O O O O O O O O O O O Hf O O Hf Hf O O O Hf Hf O O Hf O Hf Hf O Hf Hf Hf Hf O O Hf O Hf O O O O O O O O O O Hf O O O O Hf Hf Hf Hf O O O O Hf O Hf O O Hf O O O Lu O O O O Lu O Ce O Ce O Ce Ce Ce O O O Ce O O O O", "tags": "01001111001000010100011011110001001000001110110010001011111100011010110121211222221112211222122211121112112111222212111121112122211212222221211111111111111111111111111", "positions_angstrom": [[7.958, 3.794, 7.412], [6.143, 8.491, 9.774], [5.118, 6.359, 5.112], [9.864, 5.05, 5.861], [2.86, 9.767, 9.284], [0.764, 2.897, 9.508], [3.68, 4.732, 10.53], [6.251, 10.111, 11.933], [9.252, 0.925, 7.563], [0.346, 1.408, 5.43], [4.292, 6.223, 10.292], [6.62, 9.999, 7.426], [1.799, 3.466, 8.374], [5.679, 4.941, 7.201], [5.818, 0.955, 5.253], [1.22, 8.336, 11.356], [1.825, 1.175, 6.108], [2.548, 5.897, 12.841], [1.164, 7.209, 6.319], [4.845, 2.131, 5.804], [5.746, 4.946, 5.568], [6.461, 3.573, 9.441], [6.816, 2.112, 11.579], [1.703, 10.051, 6.113], [0.888, 1.409, 10.118], [4.923, 8.652, 14.138], [8.107, 6.087, 11.704], [9.42, 5.886, 12.627], [5.318, 7.782, 7.441], [0.31, 5.913, 6.893], [3.46, 8.271, 5.767], [4.793, 3.826, 11.324], [8.858, 8.914, 8.592], [5.643, 9.071, 8.375], [2.686, 8.901, 10.702], [2.117, 8.838, 8.192], [7.311, 4.863, 5.103], [4.976, 3.59, 5.052], [1.847, 2.175, 7.396], [2.095, 8.552, 6.594], [9.473, 7.508, 9.222], [8.737, 0.423, 12.148], [7.688, 0.486, 9.729], [9.296, 1.217, 5.934], [8.031, 6.075, 14.974], [3.147, 3.942, 9.18], [4.357, 10.012, 8.693], [9.771, 6.56, 7.918], [8.472, 6.721, 10.236], [6.4, 3.652, 7.885], [5.002, 7.804, 5.841], [8.697, 2.614, 5.358], [0.312, 7.816, 10.124], [8.28, 0.032, 5.384], [3.462, 0.711, 15.051], [1.195, -0.174, 16.286], [2.44, 4.85, 11.594], [8.959, 0.01, 8.85], [7.355, 0.617, 11.308], [1.677, 7.218, 12.414], [6.719, 10.214, 5.788], [3.318, 1.574, 5.53], [5.481, 2.404, 7.314], [10.302, 0.287, 9.706], [10.307, 0.437, 12.553], [8.514, 4.124, 5.915], [2.298, 0.728, 9.657], [6.064, 8.851, 5.164], [6.354, 3.538, 11.031], [7.38, 4.635, 11.602], [1.253, 4.799, 7.625], [6.159, 3.56, 18.861], [6.06, 1.73, 21.914], [8.482, 8.776, 19.606], [7.524, 1.728, 23.307], [2.051, 0.015, 19.842], [1.641, 1.792, 18.003], [0.807, 5.23, 21.918], [0.807, 8.735, 21.914], [0.81, 1.733, 21.924], [8.782, 8.743, 21.716], [3.571, 6.984, 23.673], [9.891, -0.033, 20.069], [5.978, 1.935, 14.46], [4.083, 1.118, 17.898], [6.377, 3.476, 23.736], [3.534, 8.744, 21.718], [0.658, -0.005, 18.259], [4.642, -0.05, 20.09], [3.569, 3.482, 23.684], [4.947, 6.978, 22.208], [7.529, 5.227, 23.306], [7.076, 8.771, 18.094], [1.132, 6.983, 23.726], [8.785, 1.731, 21.725], [4.941, -0.02, 22.206], [0.501, 3.5, 18.204], [4.514, 8.733, 18.097], [10.295, 6.992, 15.92], [10.191, -0.017, 22.209], [2.833, 7.202, 15.976], [5.808, 6.983, 18.307], [3.204, 8.719, 19.663], [6.382, 6.978, 23.732], [3.2, 5.258, 19.544], [5.756, -0.058, 18.304], [7.529, 8.732, 23.303], [3.127, 1.685, 19.536], [2.155, 3.512, 19.728], [2.108, 6.924, 19.775], [2.279, 5.23, 23.303], [6.056, 8.73, 21.918], [2.278, 1.732, 23.312], [8.817, 3.482, 23.68], [9.934, 3.472, 20.035], [1.125, -0.02, 23.735], [9.693, 1.672, 17.995], [9.696, 8.879, 17.97], [9.839, 7.028, 20.011], [6.202, 2.438, 17.709], [8.816, -0.02, 23.681], [5.68, 0.005, 16.278], [4.792, 3.526, 19.806], [8.466, 5.283, 19.648], [6.374, -0.02, 23.732], [6.134, 7.252, 16.332], [3.567, -0.017, 23.68], [1.128, 3.484, 23.738], [10.194, 6.983, 22.204], [8.674, 1.693, 19.666], [4.88, 2.049, 15.991], [10.193, 3.48, 22.212], [7.369, 7.006, 19.735], [8.784, 5.233, 21.72], [8.821, 6.984, 23.674], [3.536, 5.228, 21.72], [2.278, 8.735, 23.302], [3.534, 1.735, 21.726], [4.941, 3.477, 22.211], [9.636, 5.175, 18.066], [6.058, 5.226, 21.921], [3.205, 5.156, 16.036], [4.636, 6.992, 20.081], [1.891, 8.801, 18.091], [3.111, 3.123, 16.078], [6.25, -0.105, 14.114], [4.09, 6.382, 13.022], [0.262, 3.559, 16.072], [7.403, 3.311, 19.897], [0.47, 9.475, 12.22], [5.88, 6.422, 14.399], [1.933, 5.247, 14.214], [9.932, 5.272, 14.672], [6.69, 5.039, 18.41], [3.514, 9.142, 15.879], [4.242, 5.63, 17.868], [0.651, 7.001, 18.0], [1.458, 1.708, 15.406], [5.07, 7.906, 11.494], [7.357, 0.21, 19.565], [8.039, 9.421, 14.688], [-0.02, 0.934, 14.051], [8.27, 8.095, 16.087], [4.934, 4.808, 15.292], [1.812, 5.088, 17.794], [0.712, 1.524, 11.712], [6.904, 6.992, 12.388]]}, "run_times": ["melt and quench of 2 cells with the learned potential PET-MAD, 64 runs (167 atoms): 2,022 to 11,481 s each on 4 vCPUs (AMD EPYC, Intel Xeon).", "r²SCAN relaxation, 128 runs (167 atoms): 419 to 11,751 s each on 16 vCPUs (AMD EPYC, Intel Xeon).", "HSE06 single point, 4 runs (167 atoms): 603 to 1,278 s each on 16 vCPUs (AMD EPYC, Intel Xeon)."]}